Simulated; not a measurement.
{"formula": "AuInS", "space_group": "P2_1/c", "property": "point defect", "of": {"defect": "interstitial H"}, "method": {"name": "HSE06 supercell at one k-point, with the atoms held where r²SCAN left them after a search in PBEsol, and corrected for its size", "program": "VASP 6.6.1, with our DFT code for the band gap and the permittivities, and pydefect 0.10.1 for the correction", "known_error": "Hydrogen's levels were 0.09 eV from measured ones on average in eight semiconductors."}, "notes": ["Charges from +1 to −1 were calculated, in a supercell of 48 atoms whose images lie 9.9 Å apart. There, at one mean-value k-point, away from Γ, VASP relaxed twelve defect structures with PBEsol, and then, with r²SCAN, the best at each charge that the defect held. A relaxation stops, often at its first step in the second functional, once it is predicted to gain under 4 meV more in the first or 8 meV in the second, and that gain is counted. One that runs out of steps may have up to 50 meV left. The size correction (after Kumagai and Oba) uses a static permittivity of 12 to 25 by axis.", "VASP then ran HSE06 on three of the defect's structures and on the perfect cell, with the atoms held. Those are the states that were stable in r²SCAN or might become so, and the hybrid hasn't tested any other charge. The valence-band top is the perfect cell's highest level, moved by r²SCAN's step from its k-point to the true top, and the gap of 1.4 eV is HSE06's by our DFT code. These values leave out spin–orbit coupling, which hardly changes the ground state's gap.", "Only its likeliest places were calculated, so a lower one may have been missed. Only the nearest neighbours are listed, so longer bonds may be left out.", "The remaining notes are on the crystal's structure and ground state.", "The gap in r²SCAN is typically 20 to 30% too narrow, by our tests."], "caution": "Some of these results are doubtful; see the notes after them.", "structure": {"cell": {"a": 6.608, "b": 6.419, "c": 7.206, "beta": 114.58}, "sites": [["Au", "4e", 0.2342, 0.2417, 0.2561], ["In", "4e", 0.3674, 0.6139, 0.1963], ["S", "4e", 0.1397, 0.6263, 0.8017]], "relaxed_in": "r²SCAN", "starting_structure": "a calculated one from the Alexandria database"}, "values": {"host_band_gap_eV": 1.39, "stable_charges": [1, -1], "further_charges_may_be_stable": true, "transition_levels": [{"charges": "+1/-1", "above_valence_band_eV": 1.32, "below_conduction_band_eV": 0.07}]}, "ground_state": {"method": "r²SCAN", "program": "our DFT code", "energy_above_hull_meV_per_atom": 42, "magnetic_order": "none"}, "notes_on_the_results": {"notes": ["As the Fermi level rises through the gap, the defect's charge goes from +1 to −1. (+1/−1) lies 1.32 eV above the valence-band top and 0.07 eV below the conduction-band bottom. It takes more than one electron at once, but there the charge 0 lies 0.05 eV higher by a hydrogen-like estimate, so near that a negative U isn't shown.", "Counting from the valence-band top, the study from r²SCAN's energies, in the same gap, has (+1/−1) at 1.27 eV.", "At a charge of +1, it has 1 S at 1.37 Å, and one In atom has moved 0.7 Å away from it. At a charge of −1, it has 2 Au at 1.78 to 1.92 Å.", "The level (+1/−1) lies so near the conduction-band bottom that the charge −1 may not be stable."]}, "run_times": {"this_property": ["Our DFT code, r²SCAN single point (12 atoms, 36 k-points): 12 s on 4 vCPUs (Intel Xeon).", "Our DFT code, HSE06 single point with band energies (12 atoms, 64 k-points, bands at 7 k-points): 3.3 min on 16 vCPUs (AMD EPYC).", "Our DFT code, r²SCAN single point with band energies (12 atoms, 80 k-points, bands at 4 k-points): 20 s on 4 vCPUs (Intel Xeon).", "Our DFT code, r²SCAN DFPT Γ-point phonons, permittivity and Born charges with their ground state (12 atoms, 90 k-points, 7×7×7 k-mesh for the density and further k-points of its own for the field's response): 2.1 min on 16 vCPUs (AMD EPYC).", "pydefect, finite-size charge corrections, 14 runs: 2 s each on 4 vCPUs, summing to 28 s.", "Its runs, timed or not, include those on the perfect crystal, and the semilocal search for the defect's structures."]}}